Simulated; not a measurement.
{"formula": "C3H9F6N3O2V2", "space_group": "P222_1", "property": "vacancy", "of": {"defect": "C vacancy", "site": ["C", "2c", 0, 0.1993, 0.25], "charge": 0}, "method": {"name": "r²SCAN+U+rVV10 (U = 1 eV on V) supercell, relaxed in a fixed cell", "program": "dft", "known_error": ""}, "notes": ["It is in an antiferromagnetic supercell of 300 atoms that repeats every 13.0 Å.", "No start put an electron or a hole on a chosen atom, so a lower state in which one is trapped may have been missed.", "Only the neutral defect was calculated, though in a crystal with a gap a charged one may cost less.", "An element's sites are numbered in the order in which the structure lists them.", "The remaining notes are on the crystal's structure and ground state.", "r²SCAN+U+rVV10 can choose the wrong magnetic order, or give one to a crystal that really has none.", "A U can give moments to a compound with one d electron that really has none, as it does the metal SrVO₃, and VO₂, whose ions really pair."], "caution": "Some of these results are doubtful; see the notes after them.", "values": {"formation_energy_with_its_atom_put_in_its_element_eV": 1.32, "the_same_with_no_atom_moved_eV": 7.94, "element_as": "graphite (space group P6_3/mmc)", "change_of_net_moment_muB": 0.0}, "structure": {"cell": {"a": 3.84, "b": 6.513, "c": 19.643}, "sites": [["V", "4e", 0.4289, 0.4347, 0.0821], ["C", "2c", 0, 0.1993, 0.25], ["C", "4e", 0.1011, 0.1239, 0.7216], ["O", "4e", 0.4337, 0.4825, 0.8417], ["N", "2a", 0.939, 0, 0], ["N", "4e", 0.1598, 0.0782, 0.2948], ["H", "2c", 0, 0.3645, 0.25], ["H", "4e", 0.096, 0.0424, 0.04], ["H", "4e", 0.2133, 0.2481, 0.6927], ["H", "4e", 0.2162, 0.1218, 0.5132], ["H", "4e", 0.3097, 0.1242, 0.3353], ["F", "4e", 0.0701, 0.4121, 0.4331], ["F", "4e", 0.4286, 0.144, 0.096], ["F", "4e", 0.435, 0.3219, 0.9744]], "relaxed_in": "r²SCAN+U+rVV10 (U = 1 eV on V)", "starting_structure": "a measured one from the Crystallography Open Database"}, "ground_state": {"method": "r²SCAN+U+rVV10", "program": "dft", "energy_above_hull_meV_per_atom": 105, "magnetic_order": "antiferromagnetic"}, "notes_on_the_results": {"notes": ["Of the sites that DFT relaxed, the cheapest is C1.", "Relaxing moves the nearest atom, H, by 0.27 Å inwards. That counts only the distance from the site, and the whole move is up to 1.47 Å. The distances that shorten by 0.4 Å or more, to under 3.6 Å, are 1 H–N from 2.15 to 1.02 Å, 1 C–H from 3.25 to 1.96 Å, 1 C–H from 3.25 to 2.45 Å, 1 H–H from 2.58 to 1.78 Å, 1 H–N from 3.83 to 3.39 Å, 1 F–H from 3.73 to 2.96 Å and 5 more, which may include new bonds.", "The crystal's gap in r²SCAN+U+rVV10 is 2.64 eV, and the vacancy leaves 2.0 empty states in it, about 1.5 eV above the valence band. Its filled levels lie up to about 0.2 eV above the valence band, so any electrons that it frees lie there or lower.", "A learned potential (PET-OMat) gave DFT its first guesses. It also pushed the atoms around this vacancy to look for other minima, and the lowest that it reached in that way led DFT to the form that counts. Such a search can miss a still lower one. Also relaxed: C2, 0.32 eV higher (its largest move is H's 1.48 Å and its shortest new contact is C–H at 1.09 Å); C1 from its first guess, 0.50 eV higher (its largest move is H's 1.46 Å and its shortest new contact is H–N at 1.32 Å).", "The crystal lies above a mixture that has elemental C, so C's chemical potential in it may be above the element's, which would raise the energy by as much."]}, "run_times": {"this_property": ["Choice of a supercell: 2 s on 16 vCPUs (AMD EPYC).", "The learned potential PET-OMat, relaxations of a supercell with a vacancy (299 atoms, 2 defect positions): 20 min on 16 vCPUs (AMD EPYC).", "r²SCAN+U+rVV10 relaxation in a fixed cell, 7 runs (3 k-points, spin-polarised): from 5.7 min (299 atoms, 12 steps) to 12 min (299 atoms, 27 steps) on 16 vCPUs, summing to 52 min.", "r²SCAN+U+rVV10 single point, 7 runs (spin-polarised): from 32 s (100 atoms, 9 k-points) to 5.5 min (299 atoms, 8 k-points) on 16 vCPUs, summing to 18 min.", "Together these used 24 vCPU-hours.", "Its runs, timed or not, include those on the perfect crystal, but not any shared ones behind its element's energy."]}}